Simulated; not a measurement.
{"formula": "LuTa3O9", "space_group": "P2_1/m", "property": "refractive index and optical absorption", "method": {"name": "r²SCAN by independent particles, moved to HSE06's gap, without excitons, local fields, phonons or spin–orbit coupling", "program": "dft", "known_error": "In our tests on 54 crystals with direct gaps over 1.2 eV, it missed the refractive index measured below the gap by 3% on average, while Abbe numbers were about a quarter too high, and absorption near the edge was often only half the measured."}, "notes": ["r²SCAN puts lutetium's filled 4f level too high, so it may form the valence top here or mix into it, where a real crystal's doesn't.", "The onsets share the error of HSE06's gap. In our tests on 35 oxides of early transition metals to which it gave over 4 eV, HSE06's gap was always wider than the measured one, mostly an edge of absorption, by 1.0 eV on average.", "The remaining notes are on the crystal's structure and ground state.", "In a wide-gap oxide of Ti, V, Nb, Ta, Mo or W, the gap in r²SCAN is typically 0 to 15% below the measured edge of absorption, by our tests."], "caution": "Some of these results are doubtful; see the notes after them.", "structure": {"cell": {"a": 5.192, "b": 7.406, "c": 8.219, "beta": 92.52}, "sites": [["Lu", "2e", 0.0325, 0.25, 0.4344], ["Ta", "2a", 0, 0, 0], ["Ta", "4f", 0.4715, 0.0079, 0.6968], ["O", "2e", 0.1049, 0.25, 0.9771], ["O", "2e", 0.3269, 0.25, 0.651], ["O", "2e", 0.4158, 0.25, 0.313], ["O", "4f", 0.1443, 0.5673, 0.7829], ["O", "4f", 0.2557, 0.5461, 0.4669], ["O", "4f", 0.3292, 0.5588, 0.1187]], "relaxed_in": "r²SCAN", "starting_structure": "a calculated one from the Materials Project"}, "values": {"refractive_index_at_long_wavelengths": 2.14, "electronic_permittivity": 4.58, "refractive_index_at_589_nm": 2.19, "refractive_index_at_589_nm_by_polarisation": {"at 28° from c": 2.15, "at 30° from a": 2.2, "along b": 2.23}, "birefringence_at_long_wavelengths": 0.066, "birefringence_at_589_nm": 0.077, "abbe_number": 31, "onset_of_direct_absorption_at_1_per_μm_eV": 5.12, "onset_above_band_gap_eV": 0.15, "onset_of_direct_absorption_at_10_per_μm_eV": 5.29, "direct_absorption_at_589_nm_per_μm": 0, "efficiency_of_an_ideal_solar_cell_0.5_μm_thick_by_direct_absorption_percent": 0.0}, "ground_state": {"method": "r²SCAN", "program": "dft", "energy_above_hull_meV_per_atom": 5, "magnetic_order": "none"}, "notes_on_the_results": {"notes": ["Every transition is moved up by 1.05 eV, which makes the least direct gap 5.11 eV, as in HSE06. The band gap in HSE06 is 4.98 eV, and without phonons nothing is absorbed between the two.", "The transition across r²SCAN's least direct gap, at Γ, is allowed: its Kane energy 2|p|²/m is 1.19 eV, as a mean over polarisations.", "Some polarisation reaches 1 per μm at 5.11 eV, and at 5.31 eV all of them do, a spread of 0.20 eV. The first polarisation lies along b and the last at 39° from a, 90° apart.", "Up to 12 eV, the mean ε₂, smoothed, has a peak of 6.6 at 7.0 eV.", "Spin–orbit coupling, which is left out, narrows the least direct gap by 0.05 eV, and may move the onsets by as much.", "The remaining notes are on the crystal's structure and ground state.", "Learned potentials relaxed some other structures of this formula and put them higher, and DFT didn't calculate them, so one may still be lower."]}, "run_times": {"this_property": ["HSE06 single point with band energies (26 atoms, 16 k-points, bands at 6 k-points): 38 s on 16 vCPUs (AMD EPYC).", "r²SCAN single point with independent-particle optics, 2 runs (26 atoms, 54 k-points): 38 s (1 k-point for the optics, 83 empty bands) and 13 min (112 empty bands) on 4 vCPUs (AMD EPYC).", "Together these used 64 vCPU-minutes."]}}